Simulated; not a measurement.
{"formula": "Na4SnS4", "space_group": "P-42_1c", "property": "Raman spectrum", "method": {"name": "harmonic modes at Γ, from force constants, Born charges and Raman tensors by perturbation theory in r²SCAN, with Placzek's formula for a powder's areas at 532 nm and 300 K, off resonance", "program": "The DFT code, with our own scripts for the modes, their symmetries and their areas", "known_error": "In our tests on 40 insulators, half of 110 measured Raman lines were met within 1.4%, and nine in ten within 7%; the line of largest area was the one that is measured strongest in 8 of 10 crystals (whose spectra we took from memory), and no efficiency was set against a measured one."}, "notes": ["Strongest means of largest area. Widths aren't calculated, and a narrow line may stand taller.", "Only a few kinds of bond are examined in naming a mode's motion, so it may also stretch others.", "Stability away from Γ wasn't calculated.", "The values leave out spin–orbit coupling.", "The remaining notes are on the crystal's structure and ground state.", "The gap in r²SCAN is typically 20 to 30% too narrow, by our tests."], "caution": "Some of these results are doubtful; see the notes after them.", "values": {"lines_allowed_by_symmetry": 32, "strongest_line_cm-1": 333, "strongest_line_percent_of_area": 52, "strongest_line_efficiency_1e-9_per_cm_per_sr": 710, "total_efficiency_1e-9_per_cm_per_sr": 1400, "lines": [{"frequency_cm-1": 58, "symmetry": "E", "area_percent_of_strongest": 2, "kinetic_energy_and_motion": "Sn 47%, S 38%; shifts SnS₄ groups"}, {"frequency_cm-1": 84, "symmetry": "B1", "area_percent_of_strongest": "<1", "kinetic_energy_and_motion": "Sn 72%, S 22%; shifts SnS₄ groups"}, {"frequency_cm-1": 91, "symmetry": "E", "area_percent_of_strongest": 3, "kinetic_energy_and_motion": "Na 56%, S 39%"}, {"frequency_cm-1": 98, "symmetry": "A1", "area_percent_of_strongest": 6, "kinetic_energy_and_motion": "Na 50%, S 50%"}, {"frequency_cm-1": 107, "symmetry": "E", "area_percent_of_strongest": "<1", "kinetic_energy_and_motion": "Na 50%, S 29%, Sn 20%"}, {"frequency_cm-1": 113, "symmetry": "B1", "area_percent_of_strongest": 1, "kinetic_energy_and_motion": "Na 72%, S 27%"}, {"frequency_cm-1": 115, "symmetry": "A1", "area_percent_of_strongest": "<1", "kinetic_energy_and_motion": "Na 85%, S 15%"}, {"frequency_cm-1": 120, "symmetry": "E", "area_percent_of_strongest": 5, "kinetic_energy_and_motion": "Na 84%"}, {"frequency_cm-1": 121, "symmetry": "B2", "area_percent_of_strongest": 1, "kinetic_energy_and_motion": "Na 58%, Sn 33%"}, {"frequency_cm-1": 136, "symmetry": "B1", "area_percent_of_strongest": 3, "kinetic_energy_and_motion": "Na 65%, S 33%"}, {"frequency_cm-1": 136, "symmetry": "E", "area_percent_of_strongest": 16, "kinetic_energy_and_motion": "Na 55%, S 27%, Sn 18%"}, {"frequency_cm-1": 140, "symmetry": "B2", "area_percent_of_strongest": "<1", "kinetic_energy_and_motion": "Na 82%"}, {"frequency_cm-1": 143, "symmetry": "E", "area_percent_of_strongest": "<1", "kinetic_energy_and_motion": "S 53%, Na 46%"}, {"frequency_cm-1": 157, "symmetry": "E", "area_percent_of_strongest": "<1", "kinetic_energy_and_motion": "Na 91%"}, {"frequency_cm-1": 162, "symmetry": "A1", "area_percent_of_strongest": 2, "kinetic_energy_and_motion": "S 58%, Na 42%; bends SnS₄ groups"}, {"frequency_cm-1": 167, "symmetry": "B2", "area_percent_of_strongest": "<1", "kinetic_energy_and_motion": "Na 71%, S 27%"}, {"frequency_cm-1": 169, "symmetry": "E", "area_percent_of_strongest": "<1", "kinetic_energy_and_motion": "S 51%, Na 49%"}, {"frequency_cm-1": 181, "symmetry": "E", "area_percent_of_strongest": "<1", "kinetic_energy_and_motion": "Na 52%, S 46%"}, {"frequency_cm-1": 183, "symmetry": "A1", "area_percent_of_strongest": "<1", "kinetic_energy_and_motion": "Na 58%, S 42%"}, {"frequency_cm-1": 194, "symmetry": "B1", "area_percent_of_strongest": "<1", "kinetic_energy_and_motion": "Na 50%, S 48%"}, {"frequency_cm-1": 202, "symmetry": "A1", "area_percent_of_strongest": 3, "kinetic_energy_and_motion": "Na 65%, S 35%"}, {"frequency_cm-1": 203, "symmetry": "B1", "area_percent_of_strongest": 5, "kinetic_energy_and_motion": "S 61%, Na 38%; bends SnS₄ groups"}, {"frequency_cm-1": 207, "symmetry": "B2", "area_percent_of_strongest": 3, "kinetic_energy_and_motion": "S 75%, Na 24%; bends SnS₄ groups"}, {"frequency_cm-1": 212, "symmetry": "B1", "area_percent_of_strongest": 1, "kinetic_energy_and_motion": "Na 66%, S 34%"}, {"frequency_cm-1": 218, "symmetry": "E", "area_percent_of_strongest": 2, "kinetic_energy_and_motion": "S 56%, Na 35%; bends SnS₄ groups"}, {"frequency_cm-1": 233, "symmetry": "B2", "area_percent_of_strongest": 1, "kinetic_energy_and_motion": "S 64%, Na 36%; bends SnS₄ groups"}, {"frequency_cm-1": 241, "symmetry": "E", "area_percent_of_strongest": 4, "kinetic_energy_and_motion": "S 60%, Na 37%"}, {"frequency_cm-1": 333, "symmetry": "A1", "area_percent_of_strongest": 100, "kinetic_energy_and_motion": "S 100%; stretches Sn–S symmetrically"}, {"frequency_cm-1": 336, "symmetry": "E", "area_percent_of_strongest": 16, "kinetic_energy_and_motion": "S 78%, Sn 21%; stretches Sn–S antisymmetrically"}, {"frequency_cm-1": 342, "symmetry": "B1", "area_percent_of_strongest": 4, "kinetic_energy_and_motion": "S 75%, Sn 23%; stretches Sn–S antisymmetrically"}, {"frequency_cm-1": 342, "symmetry": "B2", "area_percent_of_strongest": 6, "kinetic_energy_and_motion": "S 79%, Sn 19%; stretches Sn–S antisymmetrically"}, {"frequency_cm-1": 347, "symmetry": "E", "area_percent_of_strongest": 5, "kinetic_energy_and_motion": "S 72%, Sn 26%; stretches Sn–S antisymmetrically"}], "optical_modes_by_where_symmetry_allows_them": {"Raman": "6A1 + 7B1", "Raman and infrared": "6B2 + 13E", "neither Raman nor infrared": "6A2"}, "mean_electronic_permittivity": 3.81}, "structure": {"cell": {"a": 7.827, "c": 6.965}, "sites": [["Na", "8e", 0.0925, 0.303, 0.4702], ["Sn", "2a", 0, 0, 0], ["S", "8e", 0.0943, 0.7605, 0.8107]], "relaxed_in": "r²SCAN", "starting_structure": "a calculated one from the Materials Project"}, "ground_state": {"method": "r²SCAN", "program": "dft", "energy_above_hull_meV_per_atom": 0, "magnetic_order": "none"}, "notes_on_the_results": {"notes": ["In the vibration at 333 cm⁻¹, with the largest move of an atom taken as 0.1 Å, the first-order changes of length include +0.10 Å for Sn–S (2.41 Å long) and −0.05 to +0.02 Å for Na–S (2.80 to 3.08 Å long, and changing most at 3.08).", "With a least direct gap of only 2.64 eV in r²SCAN, the Raman strengths are rough, and in our test a gap of 1.2 eV gave ZnO the wrong strongest line. They grow fast as a gap narrows, so any error in the gap shows in them, and a laser of 2.33 eV that is near the real gap, or above it, gives other strengths, by resonance.", "Polar modes are given at their transverse frequencies, with only the Raman area that is scattered within about 15 cm⁻¹ of those. Their longitudinal and oblique waves scatter at other frequencies, up to 369 cm⁻¹, and are left out of the lines, the total and the shares."]}, "run_times": {"this_property": ["r²SCAN DFPT Γ-point phonons, permittivity and Born charges with their ground state (18 atoms, 36 k-points, further k-points of its own for the field's response): 3.9 min on 4 vCPUs (Intel Xeon Platinum 8175M).", "r²SCAN DFPT Raman tensors and χ⁽²⁾ with their ground state (18 atoms, 36 k-points, further k-points of its own for the field's response): 83 s on 16 vCPUs (AMD EPYC).", "Together these used 38 vCPU-minutes."]}}